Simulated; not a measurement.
{"formula": "BiScS3", "space_group": "P2_1/m", "property": "point defect", "of": {"defect": "Mg on Sc's site"}, "method": {"name": "r²SCAN+rVV10 supercell at one k-point, searched from several starting structures in PBEsol, corrected for its size, and set against HSE06's band edges", "program": "VASP 6.6.1, with our DFT code for the band edges and the permittivity, and pydefect 0.10.1 for the correction", "known_error": "Twenty-four acceptors' levels were 0.26 eV from measured ones on average, and mostly too deep; formation energies were 0.5 eV off for Schottky and Frenkel pairs, nearly all in halides, and a like calculation of neutral oxygen vacancies was 0.8 eV off."}, "notes": ["Charges from +1 to −1 were calculated, in a supercell of 50 atoms whose images lie 10.0 Å apart. There, at one mean-value k-point, away from Γ, VASP relaxed ten defect structures with PBEsol, and then, with r²SCAN+rVV10, the best at each charge that the defect held. A relaxation stops, often at its first step in the second functional, once it is predicted to gain under 4 meV more in the first or 8 meV in the second, and that gain is counted. One that runs out of steps may have up to 50 meV left. The size correction (after Kumagai and Oba) uses a static permittivity of 13 to 47 by axis.", "Only the nearest neighbours are listed, so longer bonds may be left out.", "The remaining notes are on the crystal's structure and ground state.", "Without spin–orbit coupling, the gap in r²SCAN+rVV10 of a compound of Pb, Bi or Po can be far wider than the real one, as it is in PbTe and Bi₂Te₃.", "With spin–orbit coupling a gap in r²SCAN+rVV10 is usually too narrow, so it needn't be nearer the real one than the gap without."], "caution": "Some of these results are doubtful; see the notes after them.", "values": {"host_band_gap_eV": 1.81, "stable_charges": [0, -1], "transition_levels": [{"charges": "0/-1", "above_valence_band_eV": 0.01, "below_conduction_band_eV": 1.8, "kind": "shallow acceptor"}], "formation_energy_with_fermi_level_at_valence_band_top_eV": {"+1": 1.43, "0": 1.09, "-1": 1.1}, "formation_energy_with_fermi_level_in_mid_gap_eV": 0.19, "growth_for_these_energies": {"favours_the_defect": "most", "chemical_potentials_from_elements_at_0_K_eV": {"Mg": -3.44, "Sc": -5.54}, "in_equilibrium_with": ["the phases into which the crystal would decompose, in its place", "elemental S", "solid Sc₂S₃ from the Materials Project", "solid MgSc₂S₄ from the Materials Project"]}}, "structure": {"cell": {"a": 6.365, "b": 3.831, "c": 10.6, "beta": 103.85}, "sites": [["Bi", "2e", 0.1316, 0.25, 0.1599], ["Sc", "2e", 0.2622, 0.25, 0.5174], ["S", "2e", 0.5184, 0.25, 0.3557], ["S", "2e", 0.7262, 0.25, 0.9698], ["S", "2e", 0.9536, 0.25, 0.6301]], "relaxed_in": "r²SCAN+rVV10", "starting_structure": "a calculated one from the Alexandria database"}, "ground_state": {"method": "r²SCAN+rVV10", "program": "our DFT code", "energy_above_hull_meV_per_atom": 50, "magnetic_order": "none"}, "notes_on_the_results": {"notes": ["Aligned by the mean electrostatic potential, HSE06's valence-band top lies 0.22 eV below r²SCAN+rVV10's, and its conduction-band bottom 0.24 eV above r²SCAN+rVV10's, whose gap is 1.35 eV with the supercell's settings. These values leave out spin–orbit coupling, which narrows the ground state's gap by 0.29 eV. Unless it is said below, a deep level stays put while those edges move, so its depth changes by that edge's shift.", "The level (0/−1) is shallow: no deeper state of its hole was found by a search that began in PBEsol, and a hydrogen-like model with a calculated band mass of 0.6 free-electron masses binds it by roughly 0.013 eV. No positive state was found to be stable in the gap (though the crossing (+1/−1) lies only 0.17 eV inside the valence band).", "At a charge of −1, it has 6 S at 2.55 to 2.74 Å, where Sc had 6 S at 2.53 to 2.64 Å.", "At a charge of +1 it or the atoms near it can rearrange, but the best such structure that was found misses being stable by 0.34 eV where it comes nearest: it has 6 S at 2.49 to 2.78 Å, where Sc had 6 S at 2.53 to 2.64 Å, and lies 0.3 Å off the site, and 2 S atoms have moved 0.9 to 1.0 Å off their sites, and two S have formed a bond of 2.11 Å.", "These energies put the crystal 50 meV per atom above its competing phases of other formulas, so it is taken as level with them, which narrows the chemical potentials' range or fixes them.", "With the Fermi level less than 0.71 eV below the conduction-band bottom its energy is below zero, so it would form until it had pushed the Fermi level back."]}, "run_times": {"this_property": ["Our DFT code, r²SCAN single point, 2 runs (10 atoms): 9 s (36 k-points) and 20 s (150 k-points) on 4 vCPUs (AMD EPYC).", "Our DFT code, r²SCAN single point with band energies (10 atoms, 36 k-points, bands at 101 k-points): 8 s on 16 vCPUs (AMD EPYC).", "Our DFT code, r²SCAN single point with band energies, 2 runs (10 atoms, 36 k-points): 10 s (bands at 24 k-points) and 13 s (bands at 10 k-points) on 4 vCPUs (AMD EPYC).", "Our DFT code, HSE06 single point with band energies (10 atoms, 60 k-points, bands at 1 k-point): 2.0 min on 16 vCPUs (AMD EPYC).", "Our DFT code, r²SCAN single point with band energies (10 atoms, 80 k-points, bands at 4 k-points): 11 s on 4 vCPUs (AMD EPYC).", "Our DFT code, r²SCAN DFPT Γ-point phonons, permittivity and Born charges with their ground state (10 atoms, 60 k-points, further k-points of its own for the field's response): 32 s on 16 vCPUs (AMD EPYC).", "pydefect, finite-size charge corrections, 13 runs: 2 to 3 s each on 4 vCPUs (AMD EPYC), summing to 37 s.", "Its runs, timed or not, include those on the perfect crystal, and any on an element, but not those behind its hull of competing phases."]}}